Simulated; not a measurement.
{"formula": "Co3CuSb12", "space_group": "R-3", "property": "electric field gradients and quadrupole couplings", "method": {"name": "r²SCAN", "program": "dft", "known_error": "In our tests on 74 crystals, 83 quadrupole couplings of various elements lay typically 10% from the measured ones, and within 25% four times in five, though small ones can be far off."}, "notes": ["The gradients are for atoms at rest. Vzz is the tensor's principal value of largest size. A coupling is the size of eQVzz/h, for the isotope's tabulated quadrupole moment Q (Stone, IAEA, INDC(NDS)-0833, 2021). A site's number counts its element's sites in the structure's order.", "Spin–orbit coupling is left out, which can move the gradients at and beside Sb. In our tests it moved some heavy elements' by next to nothing, and Bi's in Bi₂Se₃ by over half.", "The remaining notes are on the crystal's structure and ground state.", "r²SCAN puts the magnetic metals Cr, Fe and Co too low in energy beside many of their compounds, so one that has been made can seem unstable, most of all where that element is among its competing phases."], "caution": "Some of these results are doubtful; see the notes after them.", "structure": {"cell": {"a": 12.978, "c": 7.873}, "sites": [["Co", "9d", 0.5, 0, 0.5], ["Cu", "3b", 0, 0, 0.5], ["Sb", "18f", 0.0058, 0.1769, 0.3264], ["Sb", "18f", 0.0577, 0.7833, 0.1168]], "relaxed_in": "r²SCAN", "starting_structure": "a calculated one, made by putting other elements into a structure from the Materials Project or the Crystallography Open Database and relaxing it with the learned potential PET-OMat"}, "values": {"sites": {"Co": {"Vzz_1e21_V_per_m2": -2.12, "asymmetry": 0.68, "isotope": "59Co", "quadrupole_coupling_size_MHz": 21.6, "highest_NQR_line_MHz": 4.39}, "Cu": {"Vzz_1e21_V_per_m2": -0.56, "asymmetry": 0.0, "Vzz_axis": "along c", "isotope": "63Cu", "quadrupole_coupling_size_MHz": 2.99, "highest_NQR_line_MHz": 1.5}, "Sb1": {"Vzz_1e21_V_per_m2": -13.2, "asymmetry": 0.58, "isotope": "121Sb", "quadrupole_coupling_size_MHz": 173, "highest_NQR_line_MHz": 49.0}, "Sb2": {"Vzz_1e21_V_per_m2": -17.7, "asymmetry": 0.62, "isotope": "121Sb", "quadrupole_coupling_size_MHz": 233, "highest_NQR_line_MHz": 65.5}}}, "ground_state": {"method": "r²SCAN", "program": "dft", "energy_above_hull_meV_per_atom": 45, "magnetic_order": "none"}, "notes_on_the_results": {"notes": ["By Löwdin's projections, Cu's d orbitals hold 9.67 electrons, and dxy + dx²−y² − (dxz + dyz)/2 − dz² is −0.02, with z along the axis of Vzz. These counts move charge from anions to cations, so they compare only between sites with like neighbours, and to about 0.03 electron. A positive imbalance makes Vzz more positive, but uneven p orbitals, which aren't counted, often outweigh it.", "At Co, Sb1 and Sb2, a coarser mesh of k-points may change the gradient by up to a quarter, or by 0.04 × 10²¹ V/m² where it is small."]}, "run_times": {"this_property": ["r²SCAN single point with electric field gradients, 2 runs (16 atoms): 35 s (8×8×8 k-mesh) and 38 s (256 k-points) on 16 vCPUs (Intel Xeon).", "r²SCAN single point (16 atoms, 256 k-points): 16 s on 16 vCPUs (AMD EPYC).", "Together these used 24 vCPU-minutes."]}}